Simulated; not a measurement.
{"formula": "P3N5", "space_group": "C2/c", "property": "surface energy and band edges", "of": {"face": "(1 0 0)", "termination": "PN2, with PN at 1.00 Å, PN2 at 2.00 Å and N at 3.60 Å beneath it as cut"}, "method": {"name": "r²SCAN on a slab, with HSE06 for the band edges that are marked so", "program": "dft", "known_error": "In our tests on ten faces, ionisation energies were on average 0.4 eV off in HSE06 and 0.8 in r²SCAN, and up to 1.1 and 1.7 too low (MgO), and seven faces' affinities 0.3 and 0.4 eV off on average, and up to 0.9 and 1.2; the surface energy is untested."}, "notes": ["The band edges are the crystal's own, and leave out the face's states in the gap.", "The cut breaks 7.4 P–N (1.70 Å) bonds per nm², for the two new faces together.", "The slab is bare and stoichiometric. A learned potential (PET-OMat) chose its cut and starting positions, from which r²SCAN relaxed it, with its middle held. A reconstruction may have been missed.", "The remaining notes are on the crystal's structure and ground state.", "A measured crystal that otherwise matches it is reported with a distortion to a lower symmetry, which the calculated one lacks.", "The gap in r²SCAN is typically 20 to 30% too narrow, by our tests."], "values": {"surface_energy_J_per_m2": 0.91, "ionisation_energy_eV": 6.71, "electron_affinity_eV": 2.56, "ionisation_energy_hse06_eV": 7.36, "electron_affinity_hse06_eV": 2.3, "gap_at_face_eV": 3.38, "empty_surface_states_below_conduction_bottom_eV": 0.77, "tensile_surface_stress_averaged_over_directions_N_per_m": 1.0, "outer_atoms_move_out_from_slab_middle_A": {"N": {"least": -0.23, "greatest": 0.07}, "P": -0.41}}, "structure": {"cell": {"a": 8.132, "b": 5.862, "c": 9.183, "beta": 115.73}, "sites": [["P", "4e", 0, 0.4825, 0.25], ["P", "8f", 0.134, 0.2041, 0.0551], ["N", "4a", 0, 0, 0], ["N", "8f", 0.1315, 0.3612, 0.1914], ["N", "8f", 0.1448, 0.3554, 0.9001]], "relaxed_in": "r²SCAN", "starting_structure": "a measured one from the Crystallography Open Database", "slab": {"atoms": 80, "thickness_A": 18.3, "surface_cell": {"a": 5.86, "b": 9.18, "gamma": 90.0}}}, "ground_state": {"method": "r²SCAN", "program": "dft", "energy_above_hull_meV_per_atom": 0, "magnetic_order": "none"}, "notes_on_the_results": {"notes": ["The remaining notes are on the crystal's structure and ground state.", "The crystal's relaxation began in space group Cc with 16 atoms in the primitive cell, and ended within 0.03 Å of the higher symmetry of space group C2/c."]}, "run_times": {"this_property": ["The learned potential PET-OMat, first guess at the structure, which DFT may not use (16 atoms): 14 s on 4 vCPUs (AMD EPYC).", "The learned potential PET-OMat, screening and relaxations of candidate slabs, 3 runs (at most 128 atoms): from 3.1 min (1 face) to 14 min (13 faces) on 16 vCPUs, summing to 25 min.", "r²SCAN relaxation in a fixed cell, 7 runs (cell with vacuum): from 19 s (48 atoms, 6 k-points, 5 steps) to 9.9 min (160 atoms, 21 k-points, 13 steps) on 16 vCPUs (AMD EPYC), summing to 18 min.", "r²SCAN single point, 9 runs: from 10 s (48 atoms, 6 k-points, cell with vacuum) to 6.6 min (160 atoms, 40 k-points, cell with vacuum) on 16 vCPUs (AMD EPYC), summing to 15 min.", "r²SCAN single point, 3 runs: from 15 s (16 atoms, 72 k-points) to 27 s (48 atoms, 6 k-points, cell with vacuum) on 4 vCPUs (AMD EPYC), summing to 60 s.", "r²SCAN single point with band energies, 3 runs (cell with vacuum): from 52 s (80 atoms, 12 k-points, bands at 18 k-points) to 9.9 min (160 atoms, 40 k-points, bands at 22 k-points) on 16 vCPUs (AMD EPYC), summing to 12 min.", "r²SCAN single point with band energies, 2 runs (16 atoms, bands at 1 k-point): 9 s (48 k-points) and 11 s (30 k-points) on 4 vCPUs (AMD EPYC).", "HSE06 single point with band energies (16 atoms, 30 k-points, bands at 2 k-points): 14 s on 16 vCPUs (AMD EPYC).", "HSE06 single point, 3 runs (cell with vacuum): from 42 s (48 atoms, 6 k-points) to 7.2 min (96 atoms, 8 k-points) on 16 vCPUs (AMD EPYC), summing to 9.1 min.", "Together these used 21 vCPU-hours.", "These runs were for 3 cuts of its faces together."]}}